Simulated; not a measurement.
{"formula": "CrH2P3O10", "space_group": "P2_1/c", "property": "relaxed structure and formation energy", "method": {"name": "r²SCAN+U (U = 1 eV on Cr)", "program": "dft", "known_error": "On oxides and halides with a U in our tests, it missed measured formation enthalpies by 0.03 eV per atom and volumes by 1% on average. Its competing phases and elements may have used any of our builds. Put on one zero, their energies agreed within 0.13 meV per atom in nine of ten, but about one magnetic run in fifty ended in another state."}, "notes": ["The hull is built from a list of measured and predicted phases of these elements, in the same method. Most of those were relaxed by a learned potential and then loosely by DFT, which in a few left the potential's cell as it was.", "The energies of the metals with a U, and of O₂, F₂ and Cl₂, each have a shift that is fitted to measured formation enthalpies.", "A label such as H1 counts that element's sites, in the structure's order.", "The formation energy is relative to Cr's fitted energy, H₂ molecules, black P (measured enthalpies usually start from red P or else from white P, which lies higher) and O₂'s fitted energy.", "Our list of phases has no other structure of this formula, so none was compared.", "In our tests on oxides, the gap in r²SCAN with a U missed measured ones by 0.5 eV on average, and was about as often too wide as too narrow.", "r²SCAN+U can choose the wrong magnetic order, or give one to a crystal that really has none."], "caution": "Some of these results are doubtful; see the notes after them.", "values": {"formation_energy_eV_per_atom": -2.202, "energy_above_hull_meV_per_atom": 0, "band_gap_eV": 3.65, "gap_is_direct": true, "least_direct_gap_eV": 3.65, "density_g_per_cm3": 2.78, "volume_Å3_per_atom": 11.45, "magnetic_order": "ferromagnetic", "kind_of_order_is_decided_in_this_method": false, "net_moment_μB_per_formula_unit": 3.0, "dimensions_of_bonding": 3, "is_polar": false, "nearest_neighbours_Å": {"H–O": 0.98, "P–O": 1.49, "Cr–O": 1.94}, "neighbours": {"Cr": "6 O at 1.94 to 2.02 Å [CrO₆ octahedron]", "H1": "1 O at 0.98 Å, facing 1 O at 1.72 Å (O–H···O 165°)", "H2": "1 O at 0.98 Å, facing 1 O at 1.90 Å (O–H···O 171°)", "P1, P2 and P3": "4 O at 1.49 to 1.62 Å", "O1, O2, O3, O7, O9 and O10": "1 P at 1.49 to 1.51 Å and 1 Cr at 1.94 to 2.02 Å (P–O–Cr 129 to 139°)", "O4 and O8": "1 H at 0.98 Å and 1 P at 1.55 Å", "O5 and O6": "2 P at 1.57 to 1.62 Å (133 to 134° apart)"}, "lowest_mixture_of_other_formulas": [{"formula": "CrP3O9", "space_group": "P2_1/c", "share_of_atoms": 0.406, "formation_energy_eV_per_atom": -2.431, "structure_is_from": "the Materials Project"}, {"formula": "CrHP2O7", "space_group": "P2_1/c", "share_of_atoms": 0.344, "formation_energy_eV_per_atom": -2.286, "structure_is_by_analogy": true}, {"formula": "H3PO4", "space_group": "P2_1/c", "share_of_atoms": 0.25, "formation_energy_eV_per_atom": -1.684, "structure_is_from": "the Materials Project"}], "energy_above_that_mixture_meV_per_atom": -7}, "structure": {"cell": {"a": 7.367, "b": 8.723, "c": 12.39, "beta": 113}, "sites": [["Cr", "4e", 0.2452, 0.0682, 0.2063], ["H", "4e", 0.2237, 0.137, 0.4448], ["H", "4e", 0.25, 0.6822, 0.8873], ["P", "4e", 0.1423, 0.1127, 0.7935], ["P", "4e", 0.2081, 0.6179, 0.4781], ["P", "4e", 0.353, 0.1085, 0.6359], ["O", "4e", 0.0108, 0.1447, 0.0761], ["O", "4e", 0.0752, 0.5803, 0.7509], ["O", "4e", 0.1983, 0.2206, 0.3142], ["O", "4e", 0.2025, 0.0826, 0.5085], ["O", "4e", 0.228, 0.0396, 0.7071], ["O", "4e", 0.2564, 0.0286, 0.9135], ["O", "4e", 0.299, 0.5837, 0.6064], ["O", "4e", 0.3237, 0.7541, 0.4555], ["O", "4e", 0.3992, 0.2257, 0.1688], ["O", "4e", 0.4704, -0.0078, 0.3395]], "relaxed_in": "r²SCAN+U (U = 1 eV on Cr)", "before_relaxation": {"source": "a calculated one from the Materials Project", "space_group": "P2_1/c", "cell": {"a": 7.435, "b": 8.954, "c": 12.498, "beta": 112.41}, "sites": [["Cr", "4e", 0.2423, 0.0804, 0.2055], ["H", "4e", 0.2215, 0.1454, 0.4497], ["H", "4e", 0.2587, 0.6824, 0.9026], ["P", "4e", 0.1395, 0.1029, 0.7917], ["P", "4e", 0.2092, 0.6139, 0.4827], ["P", "4e", 0.3587, 0.0986, 0.6374], ["O", "4e", 0.0072, 0.1462, 0.0687], ["O", "4e", 0.0749, 0.566, 0.752], ["O", "4e", 0.1871, 0.2322, 0.3106], ["O", "4e", 0.2153, 0.0739, 0.5088], ["O", "4e", 0.2297, 0.0306, 0.7069], ["O", "4e", 0.2555, 0.0254, 0.913], ["O", "4e", 0.3005, 0.5723, 0.6083], ["O", "4e", 0.33, 0.7485, 0.4658], ["O", "4e", 0.4019, 0.2385, 0.1693], ["O", "4e", 0.4684, 0.0028, 0.3384]]}}, "notes_on_the_results": {"notes": ["DFT reaches this structure both by itself and after a learned potential has taken the relaxation's first steps. No distortion of lower symmetry was looked for, except any that an order of spins or orbitals brings, so the crystal may be unstable against one.", "The lowest orders that were compared lie within 1 meV per magnetic atom of each other, so in this method the crystal would order only below about 10 K, if at all, unless other pairs of spins couple more strongly.", "Through its 6 O, Cr shares corners with 6 P. Through its 4 O, P1 shares corners with 2 Cr and 2 P (P–O–P 133 to 134°). Through their 4 O, P2 and P3 each share corners with 2 Cr and 1 P (P–O–P 133 to 134°).", "The relaxed crystal is itself among the listed phases, one from the Materials Project, and the Materials Project or the COD lists a sample in its space group.", "The magnetic order is undecided, since the lowest states are too close to rank with confidence.", "Occupations of the d shells' natural orbitals, out of 1 for each spin, with U = 1 eV on Cr: Cr, majority 0.98 × 2, 0.97, 0.27 × 2 and minority 0.22, 0.21, 0.09, 0.08 × 2.", "The band gap is direct, at a point near k = (0.38, 0, −0.59). Both edges of the gap belong to the majority spin. The valence bands are as high at the zone-boundary point k = (0.5, 0, 0), to within 0.01 eV. Here k is in the reciprocal axes of the conventional cell."]}, "run_times": {"relaxation_and_ground_state": ["The learned potential PET-OMat, first guess at the structure, which DFT may not use (64 atoms): 25 s on 4 vCPUs (AMD EPYC).", "r²SCAN+U single point, 22 runs: from 9 s (64 atoms, 12 k-points, light settings) to 1.8 min (64 atoms, 60 k-points, spin-polarised) on 16 vCPUs (AMD EPYC), summing to 9.9 min.", "r²SCAN+U relaxation, 2 runs (64 atoms, 12 k-points, spin-polarised): 39 s (8 steps) and 55 s (11 steps) on 16 vCPUs (AMD EPYC).", "r²SCAN+U single point with band energies, 3 runs (64 atoms, 60 k-points, spin-polarised): from 77 s (bands at 35 k-points) to 1.7 min (bands at 49 k-points) on 16 vCPUs (AMD EPYC), summing to 4.5 min.", "Together these used 4.3 vCPU-hours."]}}